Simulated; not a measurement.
{"formula": "CuHfF6", "space_group": "C2/m", "property": "band gap and magnetic moments under pressure", "method": {"name": "r²SCAN, from cells of slightly less and more volume with the shape and atoms relaxed, at 0 K", "program": "dft", "known_error": "In our tests of r²SCAN on nine mostly stiff crystals without moments, the gap's dE/d ln V was on average 1.0 eV from the measured one and its dE/dP 7 meV per GPa, though a soft crystal's error per GPa can be many times that, and those tests say nothing of a magnet's slopes."}, "notes": ["The slopes leave out spin–orbit coupling, which can change them.", "The remaining notes are on the crystal's structure and ground state.", "r²SCAN can choose the wrong magnetic order, or give one to a crystal that really has none."], "caution": "Some of these results are doubtful; see the notes after them.", "values": {"gap_slope_with_pressure_meV_per_GPa": null, "gap_slope_with_log_volume_eV": null, "least_direct_gap_slope_with_log_volume_eV": null, "log_moment_slope_with_log_volume": null, "hydrostatic_bulk_modulus_GPa": null}, "structure": {"cell": {"a": 7.728, "b": 7.902, "c": 5.583, "beta": 132.77}, "sites": [["Cu", "2a", 0, 0, 0], ["Hf", "2b", 0, 0.5, 0], ["F", "4g", 0, 0.2459, 0], ["F", "4i", 0.2003, 0, 0.9131], ["F", "4i", 0.3095, 0, 0.5248]], "relaxed_in": "r²SCAN", "starting_structure": "a calculated one, made by putting other elements into a structure from the Materials Project or the Crystallography Open Database and relaxing it with the learned potential PET-OMat"}, "ground_state": {"method": "r²SCAN", "program": "dft", "energy_above_hull_meV_per_atom": 47, "band_gap_eV": 1.21, "band_gap_with_spin_orbit_eV": 1.2, "magnetic_order": "antiferromagnetic"}, "notes_on_the_results": {"notes": ["Under pressure the cell has a strain that costs next to nothing, so no slope is given.", "Its elastic constants didn't settle whether the structure is mechanically stable, and these results are for it with its symmetry kept.", "The remaining notes are on the crystal's structure and ground state.", "Started from a learned potential's guess instead, DFT relaxes the crystal into another form, with space group P-1 and 14.12 Å³ per atom, which is 6 meV per atom lower, and which the energy above the hull doesn't count.", "Without a U, the gap in r²SCAN of a compound with moments on an open d shell can be several times too narrow."]}, "run_times": {"this_property": ["r²SCAN relaxation in a fixed cell, 7 runs (16 atoms, 168 k-points, spin-polarised): from 39 s (2 steps) to 2.6 min (11 steps) on 16 vCPUs (AMD EPYC), summing to 14 min."]}}